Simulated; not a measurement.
{"formula": "CsCeReN4", "space_group": "P2_1/m", "property": "band gap", "method": {"name": "HSE06, without phonons or spin–orbit coupling, but for the values that name the coupling", "program": "dft", "known_error": "In our three tests on gaps that end in an empty f level, HSE06 without spin–orbit coupling lay 0 to 1.1 eV above the measured optical gap."}, "notes": ["HSE06's band edges were sought on its k-mesh, at points where the ground state's bands lie at or near their edges, and where its own levels pointed to a narrower gap. So a place that symmetry doesn't fix is usually taken from those bands, and is only rough.", "The change that spin–orbit coupling makes to the gap is from HSE06 made self-consistent with it.", "Coordinates of k are in the reciprocal axes of the conventional cell."], "values": {"band_gap_eV": 2.39, "gap_type": "indirect", "valence_top_at": "near k = (0.21, 0, 0.24)", "conduction_bottom_at": "zone-boundary point k = (0.5, 0, −0.5)", "least_direct_gap_eV": 2.45, "least_direct_gap_at": "near k = (0.23, 0, 0.25)", "band_gap_with_spin_orbit_eV": 2.31, "least_direct_gap_with_spin_orbit_eV": 2.35}, "structure": {"cell": {"a": 6.131, "b": 6.002, "c": 8.275, "beta": 106.57}, "sites": [["Cs", "2e", 0.2192, 0.25, 0.4338], ["Ce", "2e", 0.2855, 0.25, 0.9497], ["Re", "2e", 0.755, 0.25, 0.8582], ["N", "2e", 0.9406, 0.25, 0.7241], ["N", "2e", 0.958, 0.25, 0.0593], ["N", "4f", 0.4394, 0.5146, 0.1567]], "relaxed_in": "r²SCAN", "starting_structure": "a calculated one from the Alexandria database"}, "ground_state": {"method": "r²SCAN", "program": "dft", "energy_above_hull_meV_per_atom": 59, "band_gap_eV": 1.43, "band_gap_with_spin_orbit_eV": 1.35, "magnetic_order": "none"}, "run_times": {"this_property": ["HSE06 single point with band energies, 2 runs (14 atoms): 81 s (18 k-points, bands at 4 k-points) and 6.9 min (75 k-points, bands at 9 k-points) on 16 vCPUs (Intel Xeon).", "HSE06+SOC single point with band energies (14 atoms, 18 k-points, bands at 4 k-points): 4.0 min on 16 vCPUs (AMD EPYC).", "Together these used 3.3 vCPU-hours."]}}